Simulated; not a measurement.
{"formula": "AgCdInS3", "space_group": "Cm", "property": "shifts of the vibrations at Γ with pressure", "method": {"name": "harmonic modes at Γ, from force constants by displacements in r²SCAN+rVV10, in cells with 2% less and more volume, with the shape and atoms relaxed", "program": "The DFT code, with our own scripts for the modes and their slopes", "known_error": "In our tests on 14 insulators without moments, half of 62 measured slopes, all under 10 cm⁻¹ per GPa, were met within 0.4, and nine in ten within 1.1."}, "notes": ["A Grüneisen parameter is −d ln ν/d ln V, and a slope is that times the frequency over the bulk modulus, both at zero pressure and 0 K.", "Under 50 cm⁻¹ neither a Grüneisen parameter nor a slope counts as a value, since a small error in the forces can change them much.", "In our tests, two codes' Grüneisen parameters differed by up to 0.15 for lines above 170 cm⁻¹, and mostly by up to 0.4 for those from 90 to 150, and none under 90 was compared. For a line near 90 cm⁻¹ that pressure softens fast, they were −5.9 and −4.4.", "Polar modes are taken at their transverse frequencies.", "The cell's angles change too, so the axes' changes needn't add up to the volume's.", "The remaining notes are on the crystal's structure and ground state.", "r²SCAN+rVV10 puts Cu's and Ag's filled d levels too high, so such a compound's gap is typically 0.6 to 1.1 eV too narrow, and can close."], "values": {"highest_mode_slope_cm-1_per_GPa": 6.2, "highest_mode_gruneisen_parameter": 1.13, "least_gruneisen_parameter_of_modes_from_50_cm-1": -1.9, "modes": [{"frequency_cm-1": 28, "symmetry": "A″", "allowed_in": "Raman and infrared", "gruneisen_parameter": null, "slope_cm-1_per_GPa": null, "kinetic_energy_and_motion": "Ag 57%, Cd 23%"}, {"frequency_cm-1": 55, "symmetry": "A″", "allowed_in": "Raman and infrared", "gruneisen_parameter": -1.9, "slope_cm-1_per_GPa": -1.7, "kinetic_energy_and_motion": "In 50%, Cd 34%"}, {"frequency_cm-1": 58, "symmetry": "A′", "allowed_in": "Raman and infrared", "gruneisen_parameter": 0.2, "slope_cm-1_per_GPa": 0.2, "kinetic_energy_and_motion": "Ag 56%, Cd 21%"}, {"frequency_cm-1": 68, "symmetry": "A′", "allowed_in": "Raman and infrared", "gruneisen_parameter": 0.1, "slope_cm-1_per_GPa": 0.1, "kinetic_energy_and_motion": "Ag 42%, Cd 31%, In 20%"}, {"frequency_cm-1": 122, "symmetry": "A′", "allowed_in": "Raman and infrared", "gruneisen_parameter": 1.6, "slope_cm-1_per_GPa": 3.2, "kinetic_energy_and_motion": "In 33%, Cd 31%, Ag 28%"}, {"frequency_cm-1": 129, "symmetry": "A′", "allowed_in": "Raman and infrared", "gruneisen_parameter": 1.5, "slope_cm-1_per_GPa": 3.0, "kinetic_energy_and_motion": "Cd 41%, In 32%, Ag 18%"}, {"frequency_cm-1": 205, "symmetry": "A″", "allowed_in": "Raman and infrared", "gruneisen_parameter": 2.0, "slope_cm-1_per_GPa": 6.6, "kinetic_energy_and_motion": "S 81%"}, {"frequency_cm-1": 225, "symmetry": "A′", "allowed_in": "Raman and infrared", "gruneisen_parameter": 1.95, "slope_cm-1_per_GPa": 7.1, "kinetic_energy_and_motion": "S 80%"}, {"frequency_cm-1": 231, "symmetry": "A′", "allowed_in": "Raman and infrared", "gruneisen_parameter": 1.86, "slope_cm-1_per_GPa": 6.9, "kinetic_energy_and_motion": "S 87%"}, {"frequency_cm-1": 255, "symmetry": "A″", "allowed_in": "Raman and infrared", "gruneisen_parameter": 1.62, "slope_cm-1_per_GPa": 6.7, "kinetic_energy_and_motion": "S 83%; stretches Cd–S"}, {"frequency_cm-1": 264, "symmetry": "A′", "allowed_in": "Raman and infrared", "gruneisen_parameter": 1.6, "slope_cm-1_per_GPa": 6.8, "kinetic_energy_and_motion": "S 85%; stretches Cd–S"}, {"frequency_cm-1": 278, "symmetry": "A″", "allowed_in": "Raman and infrared", "gruneisen_parameter": 1.55, "slope_cm-1_per_GPa": 6.9, "kinetic_energy_and_motion": "S 86%; stretches In–S"}, {"frequency_cm-1": 291, "symmetry": "A′", "allowed_in": "Raman and infrared", "gruneisen_parameter": 1.48, "slope_cm-1_per_GPa": 7.0, "kinetic_energy_and_motion": "S 93%; stretches Cd–S and In–S"}, {"frequency_cm-1": 323, "symmetry": "A′", "allowed_in": "Raman and infrared", "gruneisen_parameter": 1.29, "slope_cm-1_per_GPa": 6.7, "kinetic_energy_and_motion": "S 88%; stretches In–S"}, {"frequency_cm-1": 340, "symmetry": "A′", "allowed_in": "Raman and infrared", "gruneisen_parameter": 1.13, "slope_cm-1_per_GPa": 6.2, "kinetic_energy_and_motion": "S 88%; stretches In–S"}], "bulk_modulus_GPa": 62, "percent_change_of_axes_for_1_percent_of_volume": {"a": 0.3, "b": 0.36, "c": 0.33}}, "structure": {"cell": {"a": 13.647, "b": 4.076, "c": 5.87, "beta": 115.59}, "sites": [["Ag", "2a", 0, 0, 0], ["Cd", "2a", 0.3358, 0, 0.3373], ["In", "2a", 0.6627, 0, 0.6511], ["S", "2a", 0.167, 0, 0.9073], ["S", "2a", 0.5004, 0, 0.2547], ["S", "2a", 0.829, 0, 0.5848]], "relaxed_in": "r²SCAN+rVV10", "starting_structure": "a calculated one, made by putting other elements into a structure from the Materials Project or the Crystallography Open Database and relaxing it with the learned potential PET-OMat"}, "ground_state": {"method": "r²SCAN+rVV10", "program": "dft", "energy_above_hull_meV_per_atom": 20, "magnetic_order": "none"}, "notes_on_the_results": {"notes": ["A separate calculation of its harmonic spectrum, by frozen waves, found no imaginary mode at its own wavevectors."]}, "run_times": {"this_property": ["r²SCAN+rVV10 relaxation in a fixed cell, 7 runs (6 atoms, 243 k-points): from 7 s (2 steps) to 16 s (4 steps) on 16 vCPUs (AMD EPYC), summing to 84 s.", "r²SCAN+rVV10 finite-difference Γ-point phonons with their ground state, 4 runs (6 atoms): from 52 s (243 k-points) to 6.7 min (1,080 k-points) on 16 vCPUs, summing to 14 min.", "Together these used 4.0 vCPU-hours."]}}